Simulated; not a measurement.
{"material": "amorphous SiO₂/largely crystalline HfO₂ with an oxide layer of 50% Na and 50% Tc, at 10.9×10¹⁴ cations/cm²", "family": "thinner and thicker dipole layers between amorphous silica and largely crystalline hafnia", "design": {"dopant": "Na", "codopant": "Tc", "share": 50, "cations": 12}, "added_cations_1e14_per_cm2": {"Na": 5.44, "Tc": 5.44}, "method": "Learned potentials made this structure. NEP89 quenched the two films, and PET-MAD relaxed them, and then, with every mass set to 25 u, melted the middle of the stack at 5000 K, held it at 3200 K for 4.5 ps, cooled it to 1400 K in 9 ps and then to 100 K, and relaxed it. r²SCAN at 500 eV (PAW, Γ point, dipole correction) then relaxed it for up to 12 steps, towards 0.12 eV/Å. Atoms tagged 0 stayed where the potentials put them, and those tagged 2 moved as one body. The undoped stacks' and crystalline oxides' values were calculated beforehand in the DFT code, with the same PAW files. A threshold shift is the vacuum step of a blank, which is the same stack with a layer of HfO₂, less this stack's. In trials with Tc alone, at eight cations a cell, no chain of bonds joined the silica to the hafnia in 8 of 11 cells. The shift of such a cell is that of two separate faces with the oxide between them, and not of a bonded gate stack. The blank's layer has as many cations as this one. What HSE06 adds to the blank is taken from a blank with eight. No cell was tested for whether bonds still join the silica to the hafnia.", "check_against_measurements": "At this dose the method failed its check. With La, Al and Y, mean shifts from the blank were 0.37 V off, where predicting no shift gives 0.29, though the three came out in the measured order. From the stack with no layer, which wasn't the check's zero, they were 0.20 V off. The measured values were interpolated or scaled from other doses, and the other elements and quantities are unchecked at this one. No measured shift was compared for Na. No measured shift was compared for Tc.", "limits": "There is no silicon channel, gate metal or fixed charge, and the layer was put at the interface by hand. The potentials have no explicit long-range electrostatics. PET-MAD's energies favour large dipoles more than r²SCAN's do, so it probably exaggerates differences between layers. The slab's free faces can set its gap. The melt's height is fixed by an assumed volume for each oxide, which the added thickness mostly repeats.", "note": "This is one small glass. Its step scatters from glass to glass by 0.6 to 1.2 V, depending on the layer, so only the mean of many is a prediction. A state's shares are as the DFT code divides it among the atoms, and another division would give other shares.", "zero_of_the_shifts": "The blank only adds HfO₂ to HfO₂, which should shift nothing, yet its vacuum step lies 0.41 ± 0.05 V from that of the stack with no layer, for an unknown cause. So the zero of these shifts is unsure by about that much, and those from the blank were mostly more negative than the measured ones.", "left_out_of_the_mean_because": "the gap was under 0.2 eV", "r2SCAN": {"vacuum_step_hafnia_less_silica_eV": -0.523, "slab_gap_eV": 0.036, "highest_filled_state_shares": {"Si": 0.0, "O": 0.94, "Hf": 0.05, "Tc": 0.0, "Na": 0.01}, "lowest_empty_state_shares": {"Si": 0.02, "O": 0.48, "Hf": 0.0, "Tc": 0.49, "Na": 0.0}, "threshold_shift_V": -2.059, "largest_force_left_eV_per_angstrom": 0.312, "dopants": {"Na": {"effective_coordination_number": 5.19, "oxygen_bond_angstrom": 2.437, "share_of_its_oxygens_on_Si": 0.32, "share_of_its_oxygens_on_Hf": 0.39}, "Tc": {"effective_coordination_number": 3.91, "oxygen_bond_angstrom": 1.714, "share_of_its_oxygens_on_Si": 0.08, "share_of_its_oxygens_on_Hf": 0.33}}, "Si_O_Si_bridges": 45, "oxygens_on_one_Si": 6, "O_O_bonds": 0}, "structure_from_the_learned_potentials": {"cell_angstrom": [10.5, 10.5, 32.0], "elements": "Si O O O O O Si O O O O O Si Si O Si O O O Si O O O Si O Si Si Si O O Si Si O Si Si Si O O O Si Si O Si O O Si O O O O O Si O Si O O O O Si O Si O Si O O O O O O O O O O O O O O O Hf Hf O O O O O Hf Hf Hf Hf O O O O O O O Hf O Hf Hf O Hf O Hf Hf O O O O O Hf O O O O O O Hf O O O Hf O O Hf Hf O Hf O O Hf O Hf Hf O Hf O O O O O O Hf Hf O O Tc O O Na Tc Na O O Na O O Tc O Tc O O Na O Na O O O Na O Tc O O O O O O O O Tc", "tags": "110111110011111110000100100001110110001000001000001010101010001011100111111222121221212111212211212222212221112112122112121111122212212211122211111111111111111111111111111111111111", "positions_angstrom": [[10.358, 0.894, 11.482], [9.45, 10.027, 11.183], [5.498, 1.942, 7.707], [8.02, 5.684, 11.609], [3.364, 2.224, 12.335], [3.657, 7.831, 9.914], [2.56, 6.816, 9.333], [1.843, 3.152, 10.4], [8.62, 5.064, 6.607], [3.021, 6.167, 7.913], [7.657, 5.359, 18.622], [6.996, 3.59, 13.53], [5.06, 8.368, 10.558], [5.889, 4.812, 13.815], [5.838, 7.115, 11.28], [4.591, 3.349, 15.796], [4.603, 4.51, 12.877], [2.45, 4.68, 5.704], [6.457, 4.384, 7.936], [3.416, 8.642, 6.168], [3.221, 0.674, 7.347], [8.454, 5.831, 9.052], [1.993, 8.897, 6.964], [6.089, 3.212, 6.885], [10.048, 1.493, 12.891], [8.752, 9.887, 7.229], [2.376, 6.126, 6.398], [6.188, 8.374, 7.719], [5.011, 3.895, 5.881], [3.743, 1.504, 9.806], [3.256, 3.616, 13.181], [2.612, 1.832, 10.944], [9.232, 0.253, 5.93], [9.18, 5.936, 10.498], [1.426, 4.547, 11.106], [0.744, 7.982, 7.491], [3.233, 3.182, 7.7], [9.786, 8.64, 7.402], [1.164, 7.594, 9.011], [7.53, 5.58, 7.723], [8.826, 3.444, 6.508], [0.48, 1.343, 7.547], [0.002, 1.269, 5.988], [3.533, 9.895, 5.138], [2.33, 5.722, 10.473], [3.462, 3.5, 6.1], [7.404, 2.807, 6.037], [4.726, 8.61, 7.101], [8.807, 0.345, 8.548], [3.287, 2.171, 5.194], [3.312, 3.27, 14.776], [3.953, 1.818, 8.249], [8.009, 8.216, 12.55], [2.821, 0.724, 5.741], [1.917, 4.394, 12.669], [9.991, 2.781, 5.58], [7.23, 0.57, 13.601], [9.069, 2.975, 8.05], [7.112, 6.872, 12.222], [6.768, 6.92, 7.301], [9.789, 1.638, 8.607], [0.836, 6.633, 6.56], [9.592, 8.57, 11.954], [7.237, 9.408, 7.055], [4.853, 9.585, 11.514], [10.038, 1.838, 10.17], [6.557, 6.257, 13.627], [3.229, 7.18, 5.487], [1.272, 0.677, 5.226], [10.376, 4.877, 10.791], [5.459, 4.672, 15.369], [6.103, 8.687, 9.299], [0.439, 4.993, 21.828], [8.824, 5.432, 23.267], [8.637, 1.845, 23.236], [9.946, 5.385, 26.813], [1.889, 5.391, 26.852], [7.458, 3.643, 25.044], [3.462, 6.941, 18.878], [0.741, 0.136, 26.433], [1.215, 10.392, 21.79], [9.984, 3.635, 24.856], [1.891, 8.884, 26.852], [6.606, 10.271, 21.985], [4.691, 5.397, 26.794], [10.041, 0.326, 22.718], [3.322, 8.89, 25.318], [9.67, 3.663, 22.654], [2.25, 5.722, 21.363], [6.668, 7.716, 21.977], [4.693, 1.896, 26.796], [3.99, 8.872, 23.134], [9.983, 7.137, 24.856], [4.732, 7.142, 24.836], [9.041, 9.31, 19.062], [5.638, 2.971, 20.465], [8.574, 5.393, 25.34], [4.051, 6.915, 20.919], [8.574, 1.893, 25.34], [0.742, 7.138, 26.435], [7.46, 7.145, 25.045], [5.982, 0.145, 26.428], [4.691, 8.894, 26.792], [2.24, 1.593, 21.564], [0.743, 3.636, 26.435], [2.203, 0.137, 25.034], [4.731, 3.64, 24.84], [5.971, 2.05, 22.881], [3.454, 5.005, 19.201], [3.436, 5.398, 23.152], [5.984, 3.644, 26.427], [8.441, 3.364, 21.15], [3.872, 0.51, 21.018], [7.131, 5.395, 26.857], [3.42, 1.805, 23.227], [2.206, 3.64, 25.038], [9.947, 8.893, 26.812], [7.992, 8.907, 21.066], [9.731, 1.607, 18.677], [1.893, 1.886, 26.852], [6.598, 0.421, 19.562], [5.984, 7.144, 26.424], [5.938, 5.169, 22.532], [4.36, 8.913, 19.117], [5.026, 6.998, 22.675], [4.021, 3.143, 19.333], [5.049, 8.381, 15.14], [3.323, 1.889, 25.32], [7.134, 1.896, 26.862], [7.456, 0.146, 25.046], [4.754, 3.656, 22.637], [7.131, 8.896, 26.858], [3.322, 5.392, 25.32], [4.852, 0.174, 22.739], [2.203, 7.14, 25.033], [8.574, 8.895, 25.339], [9.134, 8.919, 23.032], [0.593, 2.215, 22.556], [3.143, 3.576, 21.284], [4.73, 0.143, 24.839], [9.951, 1.887, 26.809], [9.982, 0.133, 24.853], [10.089, 6.969, 22.652], [7.28, 1.758, 21.377], [8.869, 0.351, 21.125], [7.743, 7.3, 16.604], [7.254, 2.019, 14.482], [8.443, 2.149, 15.636], [0.238, 8.668, 13.01], [7.445, 8.835, 14.908], [5.301, 10.304, 18.597], [0.341, 0.068, 14.492], [9.179, 7.309, 20.971], [1.02, 2.354, 16.731], [7.598, 5.517, 21.063], [2.95, 7.542, 16.898], [10.449, 7.474, 17.528], [3.378, 8.108, 15.272], [5.989, 9.918, 17.108], [6.962, 6.776, 18.019], [1.49, 7.27, 22.379], [1.16, 9.862, 18.144], [2.45, 9.132, 12.21], [9.53, 9.766, 16.279], [2.568, 8.852, 21.138], [1.772, 6.937, 19.734], [9.702, 7.44, 10.771], [2.016, 2.18, 19.464], [7.019, 10.412, 11.2], [2.555, 9.555, 14.883], [10.172, 9.114, 17.76], [2.973, 6.97, 14.092], [0.166, 4.167, 18.599], [1.539, 0.628, 11.22], [4.288, 3.358, 17.328], [6.943, 7.982, 19.269], [5.636, 2.093, 15.368], [4.225, 1.096, 18.328], [5.299, 6.474, 17.672], [0.579, 2.56, 18.345]]}, "structure_after_r2SCAN": {"cell_angstrom": [10.5, 10.5, 32.0], "elements": "Si O O O O O Si O O O O O Si Si O Si O O O Si O O O Si O Si Si Si O O Si Si O Si Si Si O O O Si Si O Si O O Si O O O O O Si O Si O O O O Si O Si O Si O O O O O O O O O O O O O O O Hf Hf O O O O O Hf Hf Hf Hf O O O O O O O Hf O Hf Hf O Hf O Hf Hf O O O O O Hf O O O O O O Hf O O O Hf O O Hf Hf O Hf O O Hf O Hf Hf O Hf O O O O O O Hf Hf O O Tc O O Na Tc Na O O Na O O Tc O Tc O O Na O Na O O O Na O Tc O O O O O O O O Tc", "tags": "110111110011111110000100100001110110001000001000001010101010001011100111111222121221212111212211212222212221112112122112121111122212212211122211111111111111111111111111111111111111", "positions_angstrom": [[10.335, 0.876, 11.474], [9.429, 10.018, 11.151], [5.498, 1.942, 7.707], [8.015, 5.662, 11.587], [3.374, 2.222, 12.313], [3.654, 7.833, 9.91], [2.56, 6.815, 9.332], [1.84, 3.144, 10.381], [8.62, 5.064, 6.607], [3.021, 6.167, 7.913], [7.091, 5.141, 18.542], [7.0, 3.573, 13.44], [5.056, 8.36, 10.557], [5.879, 4.798, 13.791], [5.815, 7.089, 11.269], [4.585, 3.259, 15.754], [4.579, 4.514, 12.877], [2.45, 4.68, 5.704], [6.457, 4.384, 7.936], [3.416, 8.642, 6.168], [3.221, 0.674, 7.347], [8.456, 5.835, 9.044], [1.993, 8.897, 6.964], [6.089, 3.212, 6.885], [9.989, 1.477, 12.88], [8.752, 9.887, 7.229], [2.376, 6.126, 6.398], [6.188, 8.374, 7.719], [5.011, 3.895, 5.881], [3.735, 1.491, 9.802], [3.235, 3.604, 13.162], [2.603, 1.825, 10.935], [9.232, 0.253, 5.93], [9.179, 5.933, 10.487], [1.423, 4.54, 11.087], [0.744, 7.982, 7.491], [3.233, 3.182, 7.7], [9.786, 8.64, 7.402], [1.162, 7.591, 9.011], [7.53, 5.58, 7.723], [8.826, 3.444, 6.508], [0.48, 1.343, 7.547], [0.002, 1.269, 5.988], [3.533, 9.895, 5.138], [2.331, 5.712, 10.466], [3.462, 3.5, 6.1], [7.404, 2.807, 6.037], [4.726, 8.61, 7.101], [8.807, 0.345, 8.548], [3.287, 2.171, 5.194], [3.295, 3.248, 14.753], [3.953, 1.818, 8.249], [7.981, 8.194, 12.514], [2.821, 0.724, 5.741], [1.89, 4.358, 12.652], [9.991, 2.781, 5.58], [7.203, 0.586, 13.355], [9.069, 2.975, 8.05], [7.102, 6.847, 12.191], [6.768, 6.92, 7.301], [9.789, 1.638, 8.607], [0.836, 6.633, 6.56], [9.554, 8.57, 11.945], [7.237, 9.408, 7.055], [4.871, 9.591, 11.497], [10.03, 1.835, 10.17], [6.561, 6.227, 13.603], [3.229, 7.18, 5.487], [1.272, 0.677, 5.226], [10.377, 4.875, 10.769], [5.498, 4.556, 15.341], [6.109, 8.681, 9.302], [-0.266, 4.624, 21.55], [8.112, 5.058, 22.989], [7.915, 1.48, 22.95], [9.216, 5.021, 26.539], [1.159, 5.027, 26.578], [6.727, 3.279, 24.77], [2.77, 6.573, 18.607], [0.011, -0.228, 26.159], [0.502, 10.061, 21.474], [9.253, 3.271, 24.582], [1.16, 8.521, 26.578], [5.856, 9.9, 21.662], [3.96, 5.033, 26.52], [9.347, -0.027, 22.442], [2.591, 8.526, 25.044], [8.97, 3.305, 22.387], [1.53, 5.361, 21.087], [5.95, 7.369, 21.756], [3.962, 1.532, 26.522], [3.262, 8.516, 22.831], [9.253, 6.773, 24.582], [4.002, 6.778, 24.562], [8.488, 8.85, 18.809], [4.933, 2.732, 20.33], [7.844, 5.029, 25.066], [3.383, 6.519, 20.601], [7.843, 1.529, 25.066], [0.011, 6.774, 26.161], [6.729, 6.781, 24.771], [5.252, -0.219, 26.154], [3.96, 8.53, 26.518], [1.517, 1.266, 21.268], [0.012, 3.273, 26.161], [1.473, -0.227, 24.76], [4.001, 3.276, 24.566], [5.248, 1.662, 22.644], [2.684, 4.616, 18.816], [2.7, 5.054, 22.859], [5.253, 3.28, 26.153], [7.746, 3.0, 20.877], [3.168, 0.206, 20.701], [6.4, 5.031, 26.583], [2.68, 1.444, 22.934], [1.475, 3.276, 24.764], [9.216, 8.529, 26.538], [7.3, 8.536, 20.848], [9.146, 1.25, 18.219], [1.162, 1.522, 26.578], [5.797, 0.206, 19.274], [5.253, 6.781, 26.151], [5.22, 4.832, 22.375], [3.657, 8.626, 18.723], [4.282, 6.644, 22.42], [3.406, 2.828, 19.106], [4.724, 7.869, 15.086], [2.592, 1.526, 25.046], [6.403, 1.532, 26.588], [6.725, -0.218, 24.772], [4.053, 3.302, 22.382], [6.4, 8.532, 26.584], [2.591, 5.028, 25.046], [4.116, -0.178, 22.452], [1.472, 6.776, 24.759], [7.843, 8.532, 25.065], [8.442, 8.554, 22.739], [-0.113, 1.853, 22.3], [2.443, 3.251, 20.999], [4.0, -0.221, 24.565], [9.22, 1.523, 26.535], [9.251, -0.231, 24.579], [9.375, 6.594, 22.398], [6.596, 1.404, 21.17], [8.156, -0.011, 20.85], [7.149, 7.003, 16.487], [7.207, 1.977, 14.3], [8.425, 1.97, 15.427], [0.196, 8.697, 13.0], [7.08, 8.632, 14.905], [4.53, 10.081, 18.284], [0.158, -0.035, 14.551], [8.429, 6.895, 20.722], [0.711, 1.417, 16.366], [6.85, 5.125, 20.893], [2.38, 7.127, 16.53], [9.895, 7.1, 17.138], [3.026, 7.849, 15.057], [5.271, 9.779, 16.802], [6.33, 6.49, 17.88], [0.773, 6.917, 22.08], [0.602, 9.439, 17.932], [2.41, 9.12, 12.217], [8.995, 9.485, 16.054], [1.837, 8.509, 20.844], [1.085, 6.621, 19.448], [9.694, 7.436, 10.768], [1.319, 1.897, 19.16], [7.037, 10.441, 10.906], [2.461, 9.448, 14.842], [9.614, 8.718, 17.5], [2.584, 6.98, 13.668], [-0.23, 3.658, 17.596], [1.517, 0.637, 11.232], [4.342, 3.115, 17.278], [6.223, 7.775, 19.047], [5.63, 2.004, 15.186], [3.417, 0.854, 18.019], [4.689, 6.098, 17.524], [0.077, 2.031, 17.813]]}, "run_times": ["melt and quench of 2 cells with the learned potential PET-MAD, 64 runs (180 atoms): 3,535 to 6,091 s each on 4 vCPUs (AMD EPYC).", "r²SCAN relaxation, 128 runs (180 atoms): 208 to 1,401 s each on 16 vCPUs (AMD EPYC, Intel Xeon).", "HSE06 single point (180 atoms): 2,008 s on 16 vCPUs (AMD EPYC)."]}